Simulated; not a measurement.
{"material": "amorphous Ti₈₀Zn₂₀ oxide", "family": "optical oxide films and glasses", "design": {"base": "Ti", "second": "Zn", "second_percent": 20, "third": null, "third_percent": 0, "fourth": null, "fourth_percent": 0}, "nominal_atomic_percent": {"O": 64.29, "Ti": 28.57, "Zn": 7.14}, "method": "One cell of this glass, which learned potentials quenched from the melt and DFT then relaxed. One cell's values scatter about the glass's. Springs kept the hot anions from pairing. So fast a quench leaves more disorder than a real glass has, and the composition may really crystallise or unmix. VASP then calculated the cells in r²SCAN+rVV10 at one k-point, without spin. A cell counts as relaxed if no force is over 0.15 eV/Å. A learned potential proposes how the ions follow a strain or a field, and directions in which it slides are pinned. That can leave one cell's modulus a fifth too high. The moduli are Voigt's averages, an upper bound. Neighbours are counted within 1.32 times the cation's usual distance to its three nearest anions, and their means are over the cations. The mean bond length averages each kind of bond's median. The formation energy is from the elements' crystals and molecules, whose runs had their own cutoff and k-meshes, with no correction. The electrons' responses are plain r²SCAN's. The spectrum is of independent electrons on a finer mesh, with the empty bands raised by HSE06's shift. Tauc's line is fitted where α is 30,000 to 200,000 per cm, and no gap is given where it ends well below the cells' lowest transitions. The index is at 633 nm, from ε∞ in a finite field, with that spectrum's dispersion.", "check_against_measurements": {"summary": "Against measurements on dense films and bulk glasses of oxides and oxynitrides, this method's mean error, and its root-mean-square error in a change, were: density 1% low and 5% (45 cases); Young's modulus 18% low and 21% (29 cases); index 1% high and 3% (34 cases); dielectric constant κ 3% low and 37% (76 cases); Tauc gap 13% low and 23% (31 cases, and 1 with no value). Over amorphous materials of all sorts, they were 1% high and 2% for 50 bond lengths, and 1% high and 13% for 53 coordination numbers. No formation energy or thermal conductivity was compared.", "properties": {"density": {"bar": "met", "least_change_taken_as_resolved": "12%"}, "Young's modulus": {"bar": "missed, with an error in a change of 21% (23% among films), against a bar of 11% and 64% for predicting no change", "least_change_taken_as_resolved": "26%"}, "refractive index": {"bar": "missed, with an error in a change of 4.1% among films, against a bar of 3.5% and 19% for predicting no change", "least_change_taken_as_resolved": "7%"}, "dielectric constant κ": {"bar": "missed, with an error in a change of 37% (45% among films), against a bar of 15% and 90% for predicting no change", "least_change_taken_as_resolved": "57%"}, "Tauc gap": {"bar": "missed, with an error in a change of 23%, against a bar of 9% and 39% for predicting no change", "least_change_taken_as_resolved": "26%"}, "mean bond length": {"bar": "missed, with an error in a change of 2.7% among films, against a bar of 2% and 22% for predicting no change", "least_change_taken_as_resolved": "4%"}, "mean coordination number": {"bar": "missed, with an error in a change of 13% (15% among films), against a bar of 10% and 69% for predicting no change", "least_change_taken_as_resolved": "17%"}}}, "atoms_in_the_cell": {"O": 63, "Ti": 28, "Zn": 7}, "density_g_per_cm3": 4.155, "youngs_modulus_gpa": 72.168, "mean_coordination": 5.4, "mean_bond_length_angstrom": 1.946, "formation_energy_ev_per_atom": -3.04, "bulk_modulus_gpa": 82.469, "shear_modulus_gpa": 26.647, "failures": [], "structure_from_the_learned_potential": {"cubic_cell_side_angstrom": 10.407, "positions_angstrom": {"O": [[7.546, 6.363, 9.042], [0.714, 2.302, 5.058], [4.993, 10.365, 0.805], [1.18, 2.585, 7.808], [7.683, 3.448, 8.731], [7.541, 10.056, 0.157], [3.051, 9.998, 9.105], [0.471, 5.537, 4.988], [4.375, 6.871, 1.972], [7.645, 7.326, 1.366], [4.118, 8.762, 4.224], [2.062, 9.601, 1.506], [8.618, 0.166, 2.711], [6.045, 1.422, 3.254], [3.987, 9.123, 6.877], [9.913, 8.426, 7.036], [1.769, 6.891, 3.01], [9.152, 0.991, 8.227], [10.346, 0.125, 0.094], [4.124, 6.342, 4.998], [1.302, 8.019, 5.349], [2.517, 6.869, 10.385], [7.482, 2.165, 1.002], [4.858, 3.309, 4.698], [5.336, 2.78, 10.0], [9.49, 3.363, 6.647], [8.814, 6.327, 3.46], [4.34, 6.689, 7.433], [5.668, 4.4, 7.555], [0.189, 1.738, 2.207], [2.928, 4.62, 9.286], [6.044, 0.75, 8.17], [1.545, 7.41, 8.141], [6.297, 9.779, 5.707], [5.432, 5.317, 10.254], [6.912, 2.252, 6.427], [2.93, 4.416, 1.591], [3.626, 0.888, 5.452], [10.006, 5.593, 9.17], [6.157, 4.099, 2.341], [8.986, 6.228, 6.58], [7.151, 4.68, 5.203], [9.119, 0.612, 5.664], [5.262, 7.906, 9.604], [9.268, 8.088, 9.544], [1.238, 5.208, 7.314], [2.69, 1.87, 0.31], [6.434, 7.362, 4.413], [6.66, 7.183, 6.879], [0.802, 3.397, 10.337], [0.525, 10.283, 3.868], [7.697, 9.321, 7.949], [9.916, 8.584, 2.036], [2.658, 3.865, 5.671], [1.233, 0.113, 6.73], [3.692, 2.013, 7.986], [2.73, 2.169, 2.923], [6.52, 9.238, 2.6], [0.519, 4.129, 2.783], [0.012, 6.26, 1.178], [8.37, 2.714, 3.889], [8.887, 8.502, 4.662], [8.266, 4.708, 0.604]], "Ti": [[9.739, 1.612, 3.926], [3.207, 2.444, 4.597], [3.75, 5.606, 0.645], [10.316, 1.511, 6.975], [3.08, 0.26, 7.105], [0.829, 4.056, 5.951], [3.494, 7.233, 3.572], [0.031, 9.371, 5.348], [8.803, 6.475, 0.248], [7.316, 0.345, 6.743], [8.378, 7.581, 7.829], [5.119, 7.826, 5.898], [5.503, 2.533, 8.303], [8.979, 9.935, 9.503], [0.549, 6.907, 6.547], [2.326, 2.911, 9.187], [0.275, 10.258, 1.881], [6.512, 3.21, 3.848], [1.549, 3.049, 1.716], [1.356, 5.859, 9.102], [7.796, 6.409, 5.022], [5.743, 6.232, 8.598], [0.173, 5.84, 3.044], [6.693, 3.754, 0.611], [7.024, 0.601, 1.808], [3.259, 0.141, 0.408], [7.722, 3.792, 6.924], [8.242, 8.472, 2.915]], "Zn": [[1.339, 7.767, 1.258], [9.409, 3.701, 9.662], [3.36, 8.067, 8.606], [5.889, 9.742, 9.433], [5.798, 7.97, 1.188], [4.365, 4.769, 6.137], [5.306, 10.258, 4.085]]}}, "structure_relaxed_by_dft": {"cubic_cell_side_angstrom": 10.39, "positions_angstrom": {"O": [[7.523, 6.356, 9.033], [0.696, 2.295, 5.061], [4.986, 10.345, 0.789], [1.185, 2.573, 7.795], [7.633, 3.404, 8.718], [7.541, 10.049, 0.158], [3.035, 9.983, 9.08], [0.468, 5.537, 4.985], [4.366, 6.865, 1.962], [7.626, 7.329, 1.352], [4.122, 8.753, 4.222], [2.083, 9.577, 1.519], [8.594, 0.158, 2.713], [6.018, 1.437, 3.254], [4.001, 9.109, 6.87], [9.903, 8.419, 7.029], [1.758, 6.883, 3.003], [9.145, 0.986, 8.216], [10.374, 0.106, 0.081], [4.133, 6.338, 4.97], [1.324, 8.001, 5.358], [2.508, 6.853, 10.377], [7.461, 2.165, 1.011], [4.851, 3.328, 4.697], [5.297, 2.773, 10.006], [9.467, 3.356, 6.656], [8.795, 6.29, 3.428], [4.328, 6.662, 7.399], [5.656, 4.382, 7.539], [0.182, 1.726, 2.19], [2.925, 4.623, 9.259], [6.049, 0.759, 8.146], [1.53, 7.387, 8.154], [6.293, 9.748, 5.7], [5.422, 5.308, 10.229], [6.914, 2.236, 6.368], [2.913, 4.405, 1.585], [3.66, 0.894, 5.433], [9.948, 5.585, 9.123], [6.139, 4.125, 2.343], [8.972, 6.223, 6.569], [7.143, 4.674, 5.2], [9.107, 0.593, 5.656], [5.241, 7.892, 9.579], [9.255, 8.069, 9.537], [1.221, 5.186, 7.318], [2.67, 1.865, 0.311], [6.44, 7.353, 4.388], [6.651, 7.184, 6.862], [0.802, 3.426, 10.309], [0.522, 10.263, 3.859], [7.695, 9.305, 7.939], [9.901, 8.566, 2.011], [2.644, 3.859, 5.664], [1.251, 0.119, 6.704], [3.693, 2.005, 7.973], [2.723, 2.156, 2.924], [6.501, 9.239, 2.599], [0.533, 4.108, 2.807], [0.026, 6.218, 1.16], [8.352, 2.706, 3.88], [8.895, 8.456, 4.64], [8.245, 4.692, 0.6]], "Ti": [[9.718, 1.601, 3.915], [3.218, 2.457, 4.589], [3.749, 5.596, 0.648], [10.311, 1.502, 6.961], [3.093, 0.268, 7.099], [0.815, 4.048, 5.944], [3.486, 7.232, 3.558], [0.041, 9.336, 5.344], [8.791, 6.452, 0.255], [7.321, 0.346, 6.72], [8.357, 7.557, 7.819], [5.124, 7.832, 5.866], [5.516, 2.538, 8.308], [8.985, 9.916, 9.494], [0.554, 6.891, 6.557], [2.339, 2.905, 9.165], [0.298, 10.232, 1.88], [6.503, 3.226, 3.846], [1.545, 3.037, 1.711], [1.33, 5.829, 9.121], [7.805, 6.407, 4.997], [5.729, 6.229, 8.58], [0.18, 5.821, 3.044], [6.667, 3.745, 0.621], [6.995, 0.6, 1.818], [3.25, 0.138, 0.4], [7.694, 3.78, 6.898], [8.213, 8.466, 2.9]], "Zn": [[1.323, 7.754, 1.254], [9.372, 3.673, 9.636], [3.349, 8.039, 8.595], [5.898, 9.725, 9.403], [5.774, 7.98, 1.193], [4.327, 4.788, 6.15], [5.212, 10.33, 4.144]]}}, "run_times": ["melt and quench on the learned potential PET-MAD-S 1.6 (with VASP's single points, to correct its pressure), 6 runs (98 to 101 atoms): 9,150 to 12,760 s each on 4 vCPUs (AMD EPYC).", "r²SCAN+rVV10 relaxation in VASP, 6 runs (98 to 101 atoms): 1,065 to 18,581 s each on 16 vCPUs (AMD EPYC, Intel Xeon).", "r²SCAN response to a field in VASP, 3 runs (98 atoms): 967 to 4,463 s each on 16 vCPUs (AMD EPYC, Intel Xeon).", "r²SCAN+rVV10 force constants in VASP, 3 runs (98 atoms): 1,789 to 5,749 s each on 16 vCPUs (AMD EPYC, Intel Xeon).", "r²SCAN+rVV10 elastic constants in VASP, 5 runs (98 atoms): 2,116 to 10,248 s each on 16 vCPUs (AMD EPYC, Intel Xeon).", "HSE06 levels in VASP, 3 runs (98 atoms): 304 to 361 s each on 16 vCPUs (AMD EPYC).", "r²SCAN optical spectrum in VASP, 3 runs (98 atoms): 581 to 759 s each on 16 vCPUs (AMD EPYC, Intel Xeon)."]}